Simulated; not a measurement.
{"formula": "BaTm2Te4", "space_group": "Pnma", "property": "band gap under pressure", "method": {"name": "r²SCAN+rVV10, from cells of slightly less and more volume with the shape and atoms relaxed, at 0 K", "program": "our DFT code", "known_error": "In our tests of r²SCAN on nine mostly stiff crystals without moments, the gap's dE/d ln V was on average 1.0 eV from the measured one and its dE/dP 7 meV per GPa, though a soft crystal's error per GPa can be many times that; none of those tests used our PAW files with 4f in the core."}, "notes": ["With 4f held in the core, the band edges are those of the other electrons, and the real crystal may have a 4f level between them.", "The slopes leave out spin–orbit coupling, which can change them.", "The remaining notes are on the crystal's structure and ground state.", "Tm is calculated as trivalent, with its 4f electrons held in the core, so their moment and levels are left out. Its PAW file is pslibrary's, regenerated with an added f projector that was set by agreement with VASP.", "Tm's empty 4f level may really lie below the conduction band, and narrow the gap.", "Without spin–orbit coupling, a narrow gap in r²SCAN+rVV10 of a compound of Sb, Te, Hg or Tl can be too wide as well as too narrow.", "With spin–orbit coupling a gap in r²SCAN+rVV10 is usually too narrow, so it needn't be nearer the real one than the gap without.", "The ground state's values with spin–orbit coupling are our DFT code's without it, plus the changes that VASP finds in r²SCAN, since our DFT code can't add it with our PAW files that hold 4f electrons in the core."], "caution": "The crystal's structure or ground state is in some doubt; see the notes after the results.", "values": {"gap_slope_with_pressure_meV_per_GPa": -72.5, "gap_slope_with_log_volume_eV": 3.35, "least_direct_gap_slope_with_log_volume_eV": 3.35, "hydrostatic_bulk_modulus_GPa": 46.3}, "structure": {"cell": {"a": 13.605, "b": 4.403, "c": 16.011}, "sites": [["Ba", "4c", 0.2381, 0.25, 0.1702], ["Tm", "4c", 0.0577, 0.25, 0.3903], ["Tm", "4c", 0.0815, 0.25, 0.9037], ["Te", "4c", 0.0909, 0.25, 0.5754], ["Te", "4c", 0.296, 0.25, 0.8426], ["Te", "4c", 0.3742, 0.25, 0.5286], ["Te", "4c", 0.472, 0.25, 0.2842]], "relaxed_in": "r²SCAN+rVV10", "starting_structure": "a measured one from the Crystallography Open Database"}, "ground_state": {"method": "r²SCAN+rVV10", "program": "our DFT code", "energy_above_hull_meV_per_atom": 0, "band_gap_eV": 1.03, "band_gap_with_spin_orbit_eV": 0.79, "magnetic_order_without_4f_moments": "none"}, "notes_on_the_results": {"notes": ["With 2% less and more volume (steps of 0.02 in ln V), and the shape and atoms relaxed, the pressure changes by +0.96 and −0.89 GPa, which is a bulk modulus of 46.3 GPa. Each 1% of volume changes a by 0.37%, b by 0.34% and c by 0.29%.", "The r²SCAN+rVV10 gap changes by −68 meV when squeezed and by +66 meV when stretched, so dE/d ln V is 3.35 eV and dE/dP is −72.5 meV per GPa.", "The gap stays direct, so the least direct gap has nearly the same slope.", "The remaining notes are on the crystal's structure and ground state.", "The ground state's band edges weren't searched for again with spin–orbit coupling, so its gap with that may be too wide."]}, "run_times": {"this_property": ["Our DFT code, r²SCAN+rVV10 relaxation in a fixed cell, 6 runs (28 atoms, 60 k-points): from 50 s (3 steps) to 2.0 min (5 steps) on 16 vCPUs (Intel Xeon), summing to 9.6 min.", "Our DFT code, r²SCAN+rVV10 single point with band energies, 3 runs (28 atoms, bands at 21 k-points): from 23 s (24 k-points) to 45 s (12 k-points) on 16 vCPUs (Intel Xeon), summing to 1.7 min.", "Together these used 3.0 vCPU-hours."]}}